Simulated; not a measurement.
{"formula": "RbMgScTe3", "space_group": "P2_1/m", "property": "Bader charges", "method": {"name": "r²SCAN+rVV10, with Bader's analysis of the density", "program": "our DFT code", "known_error": "In our tests on over 100 crystals, our DFT code's and VASP's mean charges of an element differed by 0.01 e in the median, and by about 0.3 e at most, in perchlorates, where our DFT code's match a calculation with all the electrons."}, "notes": ["Sites are numbered by element in the order of the structure's list, and are given only where an element's atoms differ by 0.05 e or more.", "A Bader charge is not an oxidation state: in a salt it's usually smaller, and in an alloy it also counts how the atoms share the space.", "Our own script averages the atoms' charges, and gives any maximum of the density on a bond between two like atoms of a non-metal or metalloid to those atoms.", "The values leave out spin–orbit coupling.", "The remaining notes are on the crystal's structure and ground state.", "The gap in r²SCAN+rVV10 is typically 20 to 30% too narrow, by our tests.", "With spin–orbit coupling a gap in r²SCAN+rVV10 is usually too narrow, so it needn't be nearer the real one than the gap without."], "values": {"mean_charges_e": {"Rb": 0.8, "Mg": 1.6, "Sc": 1.71, "Te": -1.37}, "charges_of_unlike_sites_e": {"Te1": -1.36, "Te2": -1.19, "Te3": -1.57}, "mean_basin_volumes_Å3": {"Rb": 29.6, "Mg": 6.9, "Sc": 12.2, "Te": 50.9}}, "structure": {"cell": {"a": 9.478, "b": 4.365, "c": 10.617, "beta": 109.75}, "sites": [["Rb", "2e", 0.2196, 0.25, 0.2481], ["Mg", "2e", 0.0849, 0.25, 0.6139], ["Sc", "2e", 0.6687, 0.25, 0.1291], ["Te", "2e", 0.119, 0.25, 0.8777], ["Te", "2e", 0.5281, 0.25, 0.845], ["Te", "2e", 0.7749, 0.25, 0.4528]], "relaxed_in": "r²SCAN+rVV10", "starting_structure": "a calculated one from the Alexandria database"}, "ground_state": {"method": "r²SCAN+rVV10", "program": "our DFT code", "energy_above_hull_meV_per_atom": 20, "magnetic_order": "none"}, "notes_on_the_results": {"notes": ["The basins leave out 3% of the cell, where the density is under 0.001 electrons per bohr³."]}, "run_times": {"this_property": ["Our DFT code, r²SCAN+rVV10 single point with Bader charges (12 atoms, 100 k-points): 17 s on 16 vCPUs (Intel Xeon)."]}}